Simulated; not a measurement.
{"formula": "Sr2GeO4", "space_group": "Ama2", "property": "refractive index and optical absorption", "method": {"name": "r²SCAN by independent particles, moved to HSE06's gap, without excitons, local fields, phonons or spin–orbit coupling", "program": "dft", "known_error": "In our tests on 54 crystals with direct gaps over 1.2 eV, it missed the refractive index measured below the gap by 3% on average, while Abbe numbers were about a quarter too high, and absorption near the edge was often only half the measured."}, "notes": ["The remaining notes are on the crystal's structure and ground state.", "The gap in r²SCAN is typically 20 to 30% too narrow, by our tests."], "values": {"refractive_index_at_long_wavelengths": 1.76, "electronic_permittivity": 3.08, "refractive_index_at_589_nm": 1.78, "refractive_index_at_589_nm_by_polarisation": {"along a": 1.77, "along b": 1.77, "along c": 1.8}, "birefringence_at_long_wavelengths": 0.032, "birefringence_at_589_nm": 0.032, "abbe_number": 47, "onset_of_direct_absorption_at_1_per_μm_eV": 5.16, "onset_above_band_gap_eV": 0.19, "onset_of_direct_absorption_at_10_per_μm_eV": 6.25, "direct_absorption_at_589_nm_per_μm": 0, "efficiency_of_an_ideal_solar_cell_0.5_μm_thick_by_direct_absorption_percent": 0.0}, "structure": {"cell": {"a": 7.916, "b": 9.329, "c": 5.881}, "sites": [["Sr", "4a", 0, 0, 0], ["Sr", "4b", 0.25, 0.1704, 0.4978], ["Ge", "4b", 0.25, 0.3047, 0.0073], ["O", "4b", 0.25, 0.1306, 0.8932], ["O", "4b", 0.25, 0.4311, 0.7821], ["O", "8c", 0.0717, 0.3143, 0.1867]], "relaxed_in": "r²SCAN", "starting_structure": "a calculated one from the Open Quantum Materials Database"}, "ground_state": {"method": "r²SCAN", "program": "dft", "energy_above_hull_meV_per_atom": 58, "magnetic_order": "none"}, "notes_on_the_results": {"notes": ["Every transition is moved up by 1.00 eV, which makes the least direct gap 4.97 eV, as in HSE06. That is also its band gap.", "The transition across r²SCAN's least direct gap, at Γ, is allowed: its Kane energy 2|p|²/m is 1.27 eV, as a mean over polarisations (3.8 along a, 0.00 along b and 0.00 along c).", "Some polarisation reaches 1 per μm at 5.00 eV, and at 5.59 eV all of them do, a spread of 0.59 eV. By axis, it is first reached at 5.00 eV along a, 5.59 eV along b and 5.44 eV along c.", "Up to 12 eV, the mean ε₂, smoothed, has peaks of 3.6 at 8.8 eV and 3.3 at 9.5 eV.", "The onsets share the error of HSE06's gap. In our tests on crystals other than halides to which it gave 4 to 6 eV, HSE06 missed 14 measured band gaps by 0.4 eV on average, nearly always too narrow, and 28 edges of absorption by as much, either way.", "The remaining notes are on the crystal's structure and ground state.", "The crystal lies 58 meV per atom above another structure of this formula, one from the Materials Project in space group Pna2_1."]}, "run_times": {"this_property": ["HSE06 single point with band energies (14 atoms, 24 k-points, bands at 2 k-points): 20 s on 16 vCPUs (AMD EPYC).", "r²SCAN single point with independent-particle optics, 2 runs (14 atoms, 96 k-points): 36 s (1 k-point for the optics, 46 empty bands) and 4.0 min (66 empty bands) on 4 vCPUs (AMD EPYC).", "Together these used 24 vCPU-minutes."]}}